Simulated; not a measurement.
{"formula": "V2Fe3Zn", "space_group": "P4/mmm", "property": "magnetic ordering temperature, exchange couplings and magnons", "method": {"name": "r²SCAN linear response, with a classical Monte Carlo", "program": "The DFT code and UppASD 6.0.2"}, "notes": ["The spins are turned slightly, with all the electrons free to relax, and the energy is mapped on E = −Σ J e·e over pairs of unit vectors, so a positive J favours parallel spins.", "The Curie–Weiss temperature is much rougher than an ordering temperature, and can have the wrong sign where couplings compete.", "A coupling's neighbours are the number of such pairs that an atom of its first site has, on average.", "An element's sites are numbered as they come in the structure.", "The remaining notes are on the crystal's structure and ground state.", "r²SCAN puts the magnetic metals Cr, Fe and Co too low in energy beside many of their compounds, so one that has been made can seem unstable, most of all where that element is among its competing phases.", "r²SCAN can give a metal moments that are too large, or that the real one lacks, and can choose the wrong order."], "caution": "Some of these results are doubtful; see the notes after them.", "values": {"neel_temperature_K": 1100, "mean_field_temperature_K": 1770, "curie_weiss_temperature_K": -3400, "model_keeps_the_order": true, "magnon_bandwidth_meV": 846, "fastest_magnon_speed_km_per_s": 25, "slowest_magnon_speed_km_per_s": 16, "mean_spins_with_what_they_induce_μB": {"V": 1.5, "Fe1": 2.2, "Fe2": 2.09}, "chief_couplings": [{"pair": "V–Fe2", "distance_Å": 2.48, "neighbours": 4, "spins": "opposed", "J_meV": -103.6}, {"pair": "V–Fe2", "distance_Å": 4.71, "neighbours": 4, "spins": "opposed", "J_meV": -12.4}, {"pair": "V–Fe2", "distance_Å": 4.71, "neighbours": 4, "spins": "parallel", "J_meV": -8.1}, {"pair": "V–Fe1", "distance_Å": 2.56, "neighbours": 4, "spins": "opposed", "J_meV": -45.1}, {"pair": "Fe1–Fe2", "distance_Å": 2.76, "neighbours": 2, "spins": "parallel", "J_meV": 11.9}, {"pair": "Fe1–Fe2", "distance_Å": 4.06, "neighbours": 8, "spins": "parallel", "J_meV": -19.2}, {"pair": "Fe1–Fe2", "distance_Å": 5.04, "neighbours": 8, "spins": "parallel", "J_meV": -15.6}, {"pair": "Fe2–Fe2", "distance_Å": 2.91, "neighbours": 1, "spins": "opposed", "J_meV": -84.2}, {"pair": "V–V", "distance_Å": 2.91, "neighbours": 1, "spins": "parallel", "J_meV": -9.0}, {"pair": "V–V", "distance_Å": 2.98, "neighbours": 4, "spins": "parallel", "J_meV": -10.5}, {"pair": "Fe1–Fe1", "distance_Å": 2.98, "neighbours": 4, "spins": "parallel", "J_meV": 36.0}]}, "structure": {"cell": {"a": 2.98, "c": 8.419}, "sites": [["V", "2g", 0, 0, 0.1729], ["Fe", "1c", 0.5, 0.5, 0], ["Fe", "2h", 0.5, 0.5, 0.3274], ["Zn", "1b", 0, 0, 0.5]], "relaxed_in": "r²SCAN", "starting_structure": "a calculated one from the Alexandria database"}, "ground_state": {"method": "r²SCAN", "program": "dft", "energy_above_hull_meV_per_atom": 113, "magnetic_order": "antiferromagnetic"}, "notes_on_the_results": {"notes": ["In this calculation it is a metal.", "All of one atom's couplings add up to: V +623, Fe1 +233, Fe2 +329 meV. In such a sum each counts as positive where it favours this order. The model fades them out between 12 and 24 Å, and each sum is of the faded ones, though the chief couplings are given whole. In the model, parallel spins lie 675 meV per spin above this order, with the structure held.", "In the model this order is stable against every small turn, so no spiral, canting or other order lies lower.", "Couplings that oppose this order cancel 44% of those that favour it. The Monte Carlo's figure is sensitive to errors in that share.", "The magnons are from linear spin-wave theory without anisotropy. The higher magnons would be broadened by the electrons' spin flips.", "The response is on a k-mesh of 867 points, with a smearing of 0.1 eV.", "A metal's distant couplings converge slowly. In our test on 142 metals of up to 16 atoms, by the force theorem, a k-mesh 1.5 times as fine, with the couplings faded out by 36 Å, changed the mean-field temperature by a median 1%. It changed those stiffnesses and magnon speeds that we would give as values by a median 3%, and one in ten by over 14%, and it reversed the order's stability against small turns in 9 of the metals."]}, "run_times": {"this_property": ["r²SCAN single point (12 atoms, 98 k-points, spin-polarised, light settings): 9 s on 4 vCPUs (AMD EPYC).", "r²SCAN single point with exchange couplings (12 atoms, 867 k-points, spin-polarised): 35 min on 8 vCPUs (Intel Xeon).", "UppASD, classical Heisenberg Monte Carlo temperature scan with the model's ground state and spin waves (10 spins and 19,408 couplings per cell, supercells of some thousands of spins): 27 min on 4 vCPUs (AMD EPYC).", "Together these used 6.5 vCPU-hours."]}}